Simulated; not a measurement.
{"formula": "RbCe(CO3)2", "space_group": "C2/c", "property": "refractive index and optical absorption", "method": {"name": "r²SCAN+U by independent particles, moved to HSE06's gap, without excitons, local fields, phonons or spin–orbit coupling", "program": "dft", "known_error": "We have no test on magnets, and in our tests on 54 other crystals with direct gaps over 1.2 eV, it missed the refractive index measured below the gap by 3% on average."}, "notes": ["Spin–orbit coupling, which is left out, splits a partly filled f shell, and may change the gap and this spectrum markedly.", "The onsets share the error of HSE06's gap. We have no test on such magnets, and in our tests on 44 magnetic insulators of 3d metals HSE06 missed the measured gap by 0.7 eV on average.", "The remaining notes are on the crystal's structure and ground state.", "In our tests on UO₂, CeO₂ and CeF₃, the gap in r²SCAN+U was about 1 to 3 eV too narrow (against the measured gaps in Chen and Kaltsoyannis, J. Phys. Chem. C 126, 11426, 2022; Lukens et al., Chemical Science, 2023; and Itoh et al., Journal of Luminescence, 2009).", "r²SCAN+U can choose the wrong magnetic order, or give one to a crystal that really has none."], "caution": "Some of these results are doubtful; see the notes after them.", "structure": {"cell": {"a": 8.904, "b": 9.865, "c": 7.226, "beta": 111.42}, "sites": [["Rb", "4e", 0, 0.1224, 0.25], ["Ce", "4e", 0, 0.6045, 0.25], ["C", "8f", 0.2304, 0.3821, 0.2591], ["O", "8f", 0.0909, 0.3846, 0.1129], ["O", "8f", 0.1744, 0.2179, 0.7186], ["O", "8f", 0.2355, 0.0178, 0.6198]], "relaxed_in": "r²SCAN+U (U = 1 eV on Ce)", "starting_structure": "a calculated one from the Alexandria database"}, "values": {"refractive_index_at_long_wavelengths": 1.61, "electronic_permittivity": 2.59, "refractive_index_at_589_nm": 1.62, "refractive_index_at_589_nm_by_polarisation": {"at 24° from c": 1.56, "along b": 1.65, "at 45° from a": 1.66}, "birefringence_at_long_wavelengths": 0.104, "birefringence_at_589_nm": 0.108, "abbe_number": 67, "onset_of_direct_absorption_at_1_per_μm_eV": 5.53, "onset_above_band_gap_eV": 1.13, "onset_of_direct_absorption_at_10_per_μm_eV": 7.62, "direct_absorption_at_589_nm_per_μm": 0, "efficiency_of_an_ideal_solar_cell_0.5_μm_thick_by_direct_absorption_percent": 0.0}, "ground_state": {"method": "r²SCAN+U", "program": "dft", "energy_above_hull_meV_per_atom": 0, "magnetic_order": "ferromagnetic", "kind_of_order_is_decided_in_this_method": false}, "notes_on_the_results": {"notes": ["Every transition is moved up by 2.34 eV, which makes the least direct gap 4.41 eV, as in HSE06. That is also its band gap.", "The transition across r²SCAN+U's least direct gap, at Γ, is forbidden or nearly so: its Kane energy 2|p|²/m is under 0.01 eV. No transition at that point up to 3.0 eV higher has a mean Kane energy of 1 eV.", "Direct absorption that is under 1 per μm, but can still matter in a thick piece, begins at the least direct gap of 4.41 eV.", "Some polarisation reaches 1 per μm at 5.04 eV, but from 6.17 to 6.56 eV none does, and only at 6.65 eV do they all. The first polarisation lies at 31° from c and the last at 31° from c, 0° apart. In between, the strongest absorption falls back to 0.13 per μm, at 5.30 eV.", "Up to 11 eV, the mean ε₂, smoothed by 0.1 eV, has peaks of 0.75 at 7.9 eV, 2.6 at 9.4 eV and 3.4 at 10.2 eV.", "The shift exceeds the gap that it corrects, so the strength of the absorption near the edge is uncertain. Where that absorption is strong, the index is uncertain too, even at long wavelengths. In a magnet one shift for all transitions is crude, and those within an ion's own shell, which colour many such crystals, are missing. Local fields, which are strong in a molecule or a molecular ion, would lower the index most along its bonds, and can halve the birefringence, though they hardly changed a carbonate's. r²SCAN+U misplaces the f levels of Ce, so the transitions from or to them are unreliable.", "A weaker band lies below the main absorption, and the onset at 1 per μm may be either's.", "The remaining notes are on the crystal's structure and ground state.", "The magnetic order is undecided, since the lowest states are too close to rank with confidence."]}, "run_times": {"this_property": ["HSE06 single point with band energies (20 atoms, 30 k-points, bands at 6 k-points, spin-polarised): 8.0 min on 16 vCPUs (AMD EPYC).", "r²SCAN+U single point with independent-particle optics, 2 runs (20 atoms, 144 k-points, spin-polarised): 86 s (1 k-point for the optics, 54 empty bands) and 20 min (87 empty bands, k·p interpolation between the k-points) on 16 vCPUs (Intel Xeon).", "Together these used 7.9 vCPU-hours."]}}